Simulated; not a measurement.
{"formula": "C14H13N3O7", "space_group": "P-1", "property": "Bader charges", "method": {"name": "r²SCAN+rVV10, with Bader's analysis of the density", "program": "our DFT code", "known_error": "In our tests on over 100 crystals, our DFT code's and VASP's mean charges of an element differed by 0.01 e in the median, and by about 0.3 e at most, in perchlorates, where our DFT code's match a calculation with all the electrons."}, "notes": ["Sites are numbered by element in the order of the structure's list, and are given only where an element's atoms differ by 0.05 e or more.", "A Bader charge is not an oxidation state: in a salt it's usually smaller, and in an alloy it also counts how the atoms share the space.", "Our own script averages the atoms' charges, and gives any maximum of the density on a bond between two like atoms of a non-metal or metalloid to those atoms.", "The remaining notes are on the crystal's structure and ground state.", "In a crystal of molecules, the gap in r²SCAN+rVV10 was typically 35 to 45% narrower than by G₀W₀ in our tests."], "structure": {"cell": {"a": 6.801, "b": 10.567, "c": 11.16, "alpha": 110.12, "beta": 104.66, "gamma": 103.85}, "sites": [["C", "2i", 0.0119, 0.1929, 0.1843], ["C", "2i", 0.0034, 0.5988, 0.3836], ["C", "2i", 0.038, 0.8899, 0.7406], ["C", "2i", 0.0643, 0.648, 0.198], ["C", "2i", 0.0986, 0.8581, 0.9552], ["C", "2i", 0.1447, 0.4477, 0.8898], ["C", "2i", 0.1395, 0.6722, 0.3354], ["C", "2i", 0.2057, 0.4975, 0.7044], ["C", "2i", 0.2112, 0.0304, 0.8223], ["C", "2i", 0.2593, 0.9939, 0.0268], ["C", "2i", 0.28, 0.52, 0.8409], ["C", "2i", 0.2841, 0.1232, 0.7556], ["C", "2i", 0.3153, 0.0803, 0.9609], ["C", "2i", 0.3687, 0.7699, 0.4289], ["H", "2i", 0.0662, 0.9712, 0.5922], ["H", "2i", 0.0558, 0.7927, 0.0074], ["H", "2i", 0.0609, 0.6179, 0.4905], ["H", "2i", 0.1726, 0.7037, 0.1608], ["H", "2i", 0.203, 0.4658, 0.9962], ["H", "2i", 0.3108, 0.5546, 0.6664], ["H", "2i", 0.3252, 0.2542, 0.5186], ["H", "2i", 0.3887, 0.8031, 0.5364], ["H", "2i", 0.4444, 0.5916, 0.9095], ["H", "2i", 0.4206, 0.8654, 0.4109], ["H", "2i", 0.4426, 0.1858, 0.0188], ["H", "2i", 0.4585, 0.314, 0.6874], ["H", "2i", 0.4626, 0.59, 0.3958], ["O", "2i", 0.059, 0.1512, 0.3861], ["O", "2i", 0.1837, 0.0688, 0.6213], ["O", "2i", 0.242, 0.3855, 0.1767], ["O", "2i", 0.2796, 0.3897, 0.3761], ["O", "2i", 0.3198, 0.9728, 0.2301], ["O", "2i", 0.4305, 0.2415, 0.8193], ["O", "2i", 0.4943, 0.8269, 0.7661], ["N", "2i", 0.1874, 0.3308, 0.2499], ["N", "2i", 0.368, 0.0495, 0.1726], ["N", "2i", 0.477, 0.3077, 0.5966]], "relaxed_in": "r²SCAN+rVV10", "starting_structure": "a measured one from the Crystallography Open Database"}, "values": {"mean_charges_e": {"C": 0.23, "H": 0.23, "O": -0.81, "N": -0.16}, "charges_of_unlike_sites_e": {"C1": 0.27, "C2": -0.04, "C3": 0.93, "C4": -0.05, "C5": 0.04, "C6": -0.03, "C7": -0.02, "C8": -0.06, "C9": -0.02, "C10": 0.29, "C11": -0.04, "C12": 1.69, "C13": 0.0, "C14": 0.28, "H1": 0.65, "H2": 0.16, "H3": 0.06, "H4": 0.07, "H5": 0.07, "H6": 0.06, "H7": 0.52, "H8": 0.09, "H9": 0.07, "H10": 0.08, "H11": 0.14, "H12": 0.5, "H13": 0.48, "O1": -1.21, "O2": -1.22, "O3": -0.5, "O4": -0.51, "O5": -0.5, "O6": -1.24, "O7": -0.51, "N1": 0.33, "N2": 0.31, "N3": -1.13}, "mean_basin_volumes_Å3": {"C": 9.7, "H": 4.9, "O": 16.1, "N": 8.6}}, "ground_state": {"method": "r²SCAN+rVV10", "program": "our DFT code", "energy_above_hull_meV_per_atom": 366, "magnetic_order": "none"}, "notes_on_the_results": {"notes": ["The remaining notes are on the crystal's structure and ground state.", "Its volume ends 8% smaller than in the measured structure from which it began. The calculation leaves out thermal and zero-point expansion."]}, "run_times": {"this_property": ["Our DFT code, r²SCAN+rVV10 single point with Bader charges (74 atoms, 72 k-points): 59 s on 16 vCPUs (Intel Xeon)."]}}